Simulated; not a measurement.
{"formula": "C12H11NO3", "space_group": "P-1", "property": "effective masses", "method": {"name": "r²SCAN+rVV10 without spin–orbit coupling or phonons, as the bare bands' conductivity masses, averaged over each edge's carriers at 300 K", "program": "The DFT code and BoltzTraP2 26.3.1"}, "notes": ["A carrier's mass is the harmonic mean over directions.", "The distance to the next band is the least at one k-point, among the states within 0.1 eV of the edge.", "Values are capped at 50 mₑ. A heavier mass is only rough, and the interpolation's noise can make it far too light.", "Coordinates of k are in the reciprocal axes of the conventional cell.", "The remaining notes are on the crystal's structure and ground state.", "In a crystal of molecules, the gap in r²SCAN+rVV10 was typically 35 to 45% narrower than by G₀W₀ in our tests."], "structure": {"cell": {"a": 6.503, "b": 6.978, "c": 11.154, "alpha": 102.86, "beta": 98.59, "gamma": 101.73}, "sites": [["C", "2i", 0.0312, 0.0602, 0.3624], ["C", "2i", 0.0524, 0.4887, 0.2869], ["C", "2i", 0.0588, 0.0606, 0.7581], ["C", "2i", 0.071, 0.7136, 0.9351], ["C", "2i", 0.0725, 0.8959, 0.1555], ["C", "2i", 0.0951, 0.4124, 0.1709], ["C", "2i", 0.2199, 0.6058, 0.3982], ["C", "2i", 0.2518, 0.1383, 0.4007], ["C", "2i", 0.2586, 0.3029, 0.001], ["C", "2i", 0.2955, 0.9744, 0.1937], ["C", "2i", 0.2999, 0.4303, 0.1352], ["C", "2i", 0.3821, 0.0941, 0.3153], ["H", "2i", 0.0732, 0.9079, 0.5726], ["H", "2i", 0.1709, 0.5786, 0.4834], ["H", "2i", 0.2306, 0.1225, 0.784], ["H", "2i", 0.2425, 0.7676, 0.4033], ["H", "2i", 0.2464, 0.6095, 0.7766], ["H", "2i", 0.32, 0.3946, 0.9402], ["H", "2i", 0.3195, 0.2312, 0.4957], ["H", "2i", 0.3399, 0.1796, 0.9968], ["H", "2i", 0.3717, 0.5675, 0.389], ["H", "2i", 0.3986, 0.9416, 0.1285], ["H", "2i", 0.4453, 0.8462, 0.6571], ["O", "2i", 0.1454, 0.5395, 0.695], ["O", "2i", 0.2656, 0.7579, 0.9349], ["O", "2i", 0.4782, 0.5278, 0.1956], ["N", "2i", 0.0252, 0.2253, 0.9656]], "relaxed_in": "r²SCAN+rVV10", "starting_structure": "a measured one from the Crystallography Open Database"}, "values": {"electron_mass_mₑ": 6.4, "electron_masses_by_direction_mₑ": {"at 7° from [1−1−1]": 4.0, "at 6° from [110]": 7.3, "at 10° from [1−11]": 12}, "electron_density_of_states_mass_mₑ": 6.8, "effective_density_of_conduction_states_at_300_K_per_cm3": 4.5e+20, "conduction_bottom_at": "Γ", "distance_to_the_next_conduction_band_eV": 0.01, "hole_mass_mₑ": 9.3, "hole_masses_by_direction_mₑ": {"at 3° from b": 3.5, "at 7° from the normal to the ab plane": 29, "at 5° from the normal to the bc plane": "over 50"}, "hole_density_of_states_mass_mₑ": 9.9, "effective_density_of_valence_states_at_300_K_per_cm3": 7.8e+20, "valence_top_at": "near k = (0.21, 0.03, −0.01)", "distance_to_the_next_valence_band_eV": 0.12}, "ground_state": {"method": "r²SCAN+rVV10", "program": "dft", "energy_above_hull_meV_per_atom": 188, "magnetic_order": "none"}, "notes_on_the_results": {"notes": ["The valence band comes within 0.02 eV of its top at Γ too.", "Holes, whose edge lies at a point near k = (0.21, 0.03, −0.01): 3.54 mₑ at 3° from b, 28.8 at 7° from the normal to the ab plane and 130 at 5° from the normal to the bc plane, with a harmonic mean of 9.25. Their band comes within 0.02 eV of that edge at Γ, where the gap counts as direct. Their density-of-states mass, with all bands and valleys, is 9.88 mₑ. At the edge's own wavevector, the next band lies 0.32 eV lower. Among the states within 0.1 eV of the edge, that vertical distance falls to about 0.12 eV."], "on_the_method": {"known_error": "We have no test on crystals of molecules or on bands as narrow as its electrons' and holes', whose masses depend strongly on the functional, and whose real carriers often hop as small polarons."}}, "run_times": {"this_property": ["r²SCAN+rVV10 single point with band energies, 5 runs (54 atoms, 24 k-points): from 7 s (bands at 2 k-points) to 63 s (bands at 294 k-points) on 16 vCPUs (Intel Xeon), summing to 3.0 min.", "BoltzTraP2, band interpolation and Boltzmann transport (54 atoms, 5 bands, 333 irreducible k-points): 4 s on 4 vCPUs (AMD EPYC).", "Together these used 48 vCPU-minutes."]}}